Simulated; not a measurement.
{"subject": "Diffusion of Nb in place of Si, with one Si vacancy, along the Σ5 (210)[001] symmetric tilt boundary of NiSi2 (fluorite)", "series": ["Vacancies, alone or with a guest, diffusing along the Σ5 (210)[001] symmetric tilt boundary of NiSi2 (fluorite), in which the moving element changes", "Diffusion of Nb in place of Si, with one Si vacancy, along grain boundaries of NiSi2 (fluorite), in which the boundary changes"], "method": "Plane-wave PAW r²SCAN in our DFT code, at a cutoff of 480 eV, with no spin–orbit coupling, zero-point energy, tunnelling or entropy. The periodic cell has 252 sites and one defect, 10.8 Å from its images. Its size is fixed, as are the atoms at its second boundary, 12.9 Å away. The perfect crystal's cell has 96 sites, and meshes that are about as dense. A learned potential proposed the defect's forms and the hops between them, some of several atoms at once, within about 4.5 Å of the boundary. An optimiser of ours then relaxed on r²SCAN's forces the forms that might be lowest, and the forms and saddles of the lowest routes, aiming at 0.03 eV/Å, on 3 k-points and with a Gaussian smearing of 0.25 eV. Those runs had no spin. It passed by those of the host's hops that the potential, corrected by the case's DFT results, put about 0.3 eV or more under their route's top. Hops in which atoms pass from site to site in a ring round the cell, or that take an antisite about half its width from the rest of the defect, were left out. Each relaxed hop was traced from end to end, in steps that move no atom by more than about 1 Å, so a short one may have no points but its ends and its top. No frequencies were calculated. Each energy is a single point on 19 k-points, with a search for lower electronic states, extrapolated from a smearing of 0.15 eV. There the program solves a few k-points and interpolates to the rest, and the search's trials take a coarser mesh. The other methods are such single points on r²SCAN's deciding structures, on 19 k-points, scaled to their own volume of NiSi2: PBEsol (360 eV, lengths × 1.0007) and RPBE (360 eV, lengths × 1.0174). Lengths, charges and moments are r²SCAN's. A route is a chain of hops that carries Nb on without end, at least partly along the named direction, and its migration barrier is its highest point over that defect's lowest form. A guest and its vacancy or extra atom travel together, within about half the cell's width, so routes on which they part are left out. Of the host's atoms only Si was sent from site to site, so forms and routes with antisites weren't sought, though any that turned up count. They could raise or lower the barrier. Each migration barrier counts from the lowest state in its own cell, so where the boundary binds the mover it can have a higher one than the crystal and still carry more.", "known_errors": "In random cases without a gap, a second search, twice as hard and on another potential, changed the easiest direction's value by 0.03 eV on average (2% of the mean value), and by over 0.1 eV in 4 of 32, and the other direction's by 0.02 eV on average (1% of the mean value), and by over 0.1 eV in 3 of 32. In tests, mostly of metals' grain boundaries, a new search in a cell of about twice the area changed the easiest direction's value by 0.15 eV on average (8% of the mean value), and by over 0.1 eV in 7 of 12, and the other direction's by 0.13 eV on average (6% of the mean value), and by over 0.1 eV in 3 of 11. One ordered boundary or interface at 0 K isn't a real one, which is more disordered and has many routes. ", "lab_check": "Too few measurements could be compared to pass or fail our migration barriers in conducting compounds. The mean error of r²SCAN was 1.56 eV for 3 loosely measured activation energies of guests in films of TiN (205% of their size, with all of ours too high). Such measurements disagree widely, and a film may have open gaps between its grains.", "clean_boundary": {"method": "r²SCAN", "crystal": "fluorite", "sigma": 5, "disorientation_deg": 36.87, "energy_J_m2": 0.953, "excess_volume_A": 0.22, "roomiest_hole_radius_A": 2.45, "roomiest_hole_radius_in_the_bulk_A": 2.33, "repeat_in_coincidence_cells": 2, "found_by": "A search of 6,243 trials on interatomic potentials, ranked by the learned PET-MAD, varied the grains' slide, the boundary's number of atoms and its repeat, at the crystal's composition. r²SCAN relaxed the lowest candidates, and this is the lowest of those that ended soundly, or the simplest that ties with it. Another form lies within 3% of its energy.", "parted_faces": "That work of separation is to the faces that its cut leaves. "}, "in_the_perfect_crystal": [{"defect": "Nb in place of Si, with one Si vacancy", "searched": {"PET-MAD": {"starts": 109, "forms": 13, "paths": 64}, "r²SCAN": {"forms": 3, "paths": 2, "further_tops_looked_at": 1}}, "forms": [{"form": "A", "Nb": {"neighbours_A": {"Si": [2.48, 2.48, 2.48, 2.48, 2.48, 2.48], "Ni": [2.79, 2.79, 2.79, 2.79, 2.79, 2.79]}, "next_atom_beyond_those_A": 4.38, "Voronoi_volume_A3": 13.9, "from_the_nearest_Si_site_A": 2.33, "Bader_charge_e": 0.95}, "emptiest_Si_site_before_it_was_emptied": {"neighbours_A": {"Ni": [2.33, 2.33, 2.33, 2.33], "Si": [2.69, 2.69, 2.69, 2.69, 2.69, 2.69]}, "next_atom_beyond_those_A": 3.81, "Voronoi_volume_A3": 14.0}, "nearest_atom_to_that_site_now_A": 2.33, "Nb_to_that_A": 2.33, "over_the_lowest_form_eV": {"r²SCAN": 0.0}}, {"form": "B", "Nb": {"neighbours_A": {"Ni": [2.4, 2.45, 2.45, 2.47], "Si": [2.7, 2.7, 2.72, 2.72, 2.72, 2.73]}, "next_atom_beyond_those_A": 3.83, "Voronoi_volume_A3": 15.0, "from_the_nearest_Si_site_A": 0.03, "Bader_charge_e": 1.19}, "emptiest_Si_site_before_it_was_emptied": {"neighbours_A": {"Ni": [2.33, 2.33, 2.33, 2.33], "Si": [2.69, 2.69, 2.69, 2.69, 2.69, 2.69]}, "next_atom_beyond_those_A": 3.81, "Voronoi_volume_A3": 14.0}, "nearest_atom_to_that_site_now_A": 2.42, "Nb_to_that_A": 3.78, "over_the_lowest_form_eV": {"r²SCAN": 0.54}}, {"form": "C", "Nb": {"neighbours_A": {"Ni": [2.41, 2.41, 2.49, 2.49], "Si": [2.72, 2.73, 2.73, 2.73, 2.84]}, "next_atom_beyond_those_A": 3.62, "Voronoi_volume_A3": 16.7, "from_the_nearest_Si_site_A": 0.18, "Bader_charge_e": 1.23}, "emptiest_Si_site_before_it_was_emptied": {"neighbours_A": {"Ni": [2.33, 2.33, 2.33, 2.33], "Si": [2.69, 2.69, 2.69, 2.69, 2.69, 2.69]}, "next_atom_beyond_those_A": 3.81, "Voronoi_volume_A3": 14.0}, "nearest_atom_to_that_site_now_A": 2.43, "Nb_to_that_A": 2.51, "over_the_lowest_form_eV": {"r²SCAN": 0.83}}], "main_hops": [{"hop": 1, "between_forms": ["C", "C"], "atoms_that_move_A": [["Nb", 2.32]], "Nb_at_the_top": {"neighbours_A": {"Ni": [2.35, 2.35]}, "next_atom_beyond_those_A": 2.84, "Voronoi_volume_A3": 17.9, "Bader_charge_e": 1.25, "moment_muB": 0.75}, "top_over_its_two_ends_eV": {"r²SCAN": [0.53, 0.53]}, "top_over_the_lowest_form_eV": {"r²SCAN": 1.37}}, {"hop": 2, "between_forms": ["B", "C"], "atoms_that_move_A": [["Si", 2.51]], "Si_at_the_top": {"neighbours_A": {"Ni": [2.19, 2.22]}, "next_atom_beyond_those_A": 2.56, "Voronoi_volume_A3": 17.2, "Bader_charge_e": 0.33}, "top_over_its_two_ends_eV": {"r²SCAN": [1.21, 0.92]}, "top_over_the_lowest_form_eV": {"r²SCAN": 1.75}}], "lowest_route_in_any_direction": {"hops_in_a_repeat": 10, "repeat_A": 5.38, "highest_hop": 2, "migration_barrier_eV": {"r²SCAN": 1.75, "PBEsol": 1.55, "RPBE": 1.63}}}], "at_the_boundary": [{"defect": "Nb in place of Si, with one Si vacancy", "searched": {"PET-MAD": {"starts": 682, "forms": 430, "paths": 444}, "r²SCAN": {"forms": 32, "paths": 18, "further_tops_looked_at": 7}}, "forms": [{"form": "A", "Nb": {"height_A": 0.22, "neighbours_A": {"Si": [2.53, 2.55, 2.59, 2.59, 2.64, 2.65, 2.68], "Ni": [2.8, 2.9, 2.92, 2.97, 3.0, 3.05]}, "next_atom_beyond_those_A": 4.19, "Voronoi_volume_A3": 15.0, "from_the_nearest_Si_site_A": 2.18, "Bader_charge_e": 1.03}, "emptiest_Si_site_before_it_was_emptied": {"height_A": 0.16, "neighbours_A": {"Ni": [2.28, 2.33, 2.39], "Si": [2.48, 2.56, 2.58, 2.59, 2.63, 2.89]}, "next_atom_beyond_those_A": 3.53, "Voronoi_volume_A3": 14.2}, "nearest_atom_to_that_site_now_A": 2.35, "Nb_to_that_A": 2.42, "host_atoms_well_off_their_sites": 1, "over_the_lowest_form_eV": {"r²SCAN": 0.0}}, {"form": "B", "Nb": {"height_A": 0.38, "neighbours_A": {"Si": [2.52, 2.54, 2.55, 2.55, 2.57, 2.62, 2.71], "Ni": [2.81, 2.87, 2.91, 2.93, 2.99]}, "next_atom_beyond_those_A": 3.35, "Voronoi_volume_A3": 15.5, "from_the_nearest_Si_site_A": 2.23, "Bader_charge_e": 0.93}, "emptiest_Si_site_before_it_was_emptied": {"height_A": 1.93, "neighbours_A": {"Ni": [2.29, 2.32, 2.4, 2.76], "Si": [2.52, 2.59, 2.71, 2.79, 2.91]}, "next_atom_beyond_those_A": 3.21, "Voronoi_volume_A3": 15.3}, "nearest_atom_to_that_site_now_A": 2.33, "Nb_to_that_A": 2.77, "over_the_lowest_form_eV": {"r²SCAN": 1.21}}, {"form": "C", "Nb": {"height_A": 1.15, "neighbours_A": {"Si": [2.46, 2.58, 2.58, 2.59, 2.61, 2.65, 2.68, 3.0], "Ni": [2.78, 2.83, 2.94, 2.97, 3.07, 3.22]}, "next_atom_beyond_those_A": 3.98, "Voronoi_volume_A3": 14.4, "from_the_nearest_Si_site_A": 1.72, "Bader_charge_e": 0.98}, "emptiest_Si_site_before_it_was_emptied": {"height_A": 1.95, "neighbours_A": {"Ni": [2.25, 2.34, 2.37, 2.67], "Si": [2.47, 2.52, 2.74, 2.75, 2.83, 2.83]}, "next_atom_beyond_those_A": 3.53, "Voronoi_volume_A3": 14.2}, "nearest_atom_to_that_site_now_A": 2.05, "Nb_to_that_A": 2.56, "host_atoms_well_off_their_sites": 2, "over_the_lowest_form_eV": {"r²SCAN": 1.28}}, {"form": "D", "Nb": {"height_A": 0.64, "neighbours_A": {"Ni": [2.43, 2.99], "Si": [2.51, 2.57, 2.62, 2.7, 2.8, 3.04]}, "next_atom_beyond_those_A": 3.13, "Voronoi_volume_A3": 18.4, "from_the_nearest_Si_site_A": 0.33, "Bader_charge_e": 1.06, "moment_muB": 0.35}, "emptiest_Si_site_before_it_was_emptied": {"height_A": 1.93, "neighbours_A": {"Ni": [2.29, 2.32, 2.4, 2.76], "Si": [2.52, 2.59, 2.71, 2.79, 2.91]}, "next_atom_beyond_those_A": 3.21, "Voronoi_volume_A3": 15.3}, "nearest_atom_to_that_site_now_A": 2.34, "Nb_to_that_A": 3.13, "over_the_lowest_form_eV": {"r²SCAN": 1.38}}, {"form": "E", "Nb": {"height_A": 1.13, "neighbours_A": {"Si": [2.44, 2.59, 2.59, 2.59, 2.61, 2.61, 2.69, 3.01], "Ni": [2.77, 2.84, 2.85, 3.02, 3.1, 3.22]}, "next_atom_beyond_those_A": 3.98, "Voronoi_volume_A3": 14.5, "from_the_nearest_Si_site_A": 1.76, "Bader_charge_e": 0.95}, "emptiest_Si_site_before_it_was_emptied": {"height_A": 1.93, "neighbours_A": {"Ni": [2.29, 2.32, 2.4, 2.76], "Si": [2.52, 2.59, 2.71, 2.79, 2.91]}, "next_atom_beyond_those_A": 3.21, "Voronoi_volume_A3": 15.3}, "nearest_atom_to_that_site_now_A": 2.26, "Nb_to_that_A": 2.48, "host_atoms_well_off_their_sites": 2, "over_the_lowest_form_eV": {"r²SCAN": 1.66}}], "main_hops": [{"hop": 1, "between_forms": ["D", "one that isn't listed"], "atoms_that_move_A": [["Nb", 2.82]], "Nb_at_the_top": {"height_A": 0.98, "neighbours_A": {"Ni": [2.37, 2.76, 2.99], "Si": [2.54, 2.67, 2.8, 2.9, 2.91, 2.94, 3.02]}, "next_atom_beyond_those_A": 3.43, "Voronoi_volume_A3": 17.8, "Bader_charge_e": 1.13}, "top_over_the_lowest_form_eV": {"r²SCAN": 2.08}}, {"hop": 2, "between_forms": ["B", "D"], "atoms_that_move_A": [["Nb", 2.14]], "Nb_at_the_top": {"height_A": 0.31, "neighbours_A": {"Ni": [2.51, 2.92, 2.93], "Si": [2.52, 2.59, 2.65, 2.85]}, "next_atom_beyond_those_A": 3.19, "Voronoi_volume_A3": 18.6, "Bader_charge_e": 1.12}, "top_over_its_two_ends_eV": {"r²SCAN": [0.9, 0.73]}, "top_over_the_lowest_form_eV": {"r²SCAN": 2.11}}, {"hop": 3, "between_forms": ["C", "E"], "atoms_that_move_A": [["Si", 1.98]], "Si_at_the_top": {"height_A": 1.84, "neighbours_A": {"Si": [2.28], "Ni": [2.29, 2.51], "Nb": [2.51]}, "next_atom_beyond_those_A": 2.85, "Voronoi_volume_A3": 16.8, "Bader_charge_e": -0.11}, "top_over_its_two_ends_eV": {"r²SCAN": [0.84, 0.47]}, "top_over_the_lowest_form_eV": {"r²SCAN": 2.13}}, {"hop": 4, "between_forms": ["one that isn't listed", "one that isn't listed"], "atoms_that_move_A": [["Si", 2.5], ["Si", 1.86]], "Si_at_the_top": {"height_A": 0.17, "neighbours_A": {"Ni": [2.19, 2.19], "Si": [2.35]}, "next_atom_beyond_those_A": 2.7, "Voronoi_volume_A3": 17.4, "Bader_charge_e": 0.47}, "top_over_the_lowest_form_eV": {"r²SCAN": 2.13}}], "lowest_route_along_[001]": {"hops_in_a_repeat": 26, "repeat_A": {"[001]": 2.69, "[1-20]": 6.02}, "highest_hop": 4, "migration_barrier_eV": {"r²SCAN": 2.13, "PBEsol": 1.97, "RPBE": 1.79}}, "lowest_route_along_[1-20]": {"hops_in_a_repeat": 26, "repeat_A": {"[001]": 2.69, "[1-20]": 6.02}, "highest_hop": 4, "migration_barrier_eV": {"r²SCAN": 2.13, "PBEsol": 1.97, "RPBE": 1.79}}}], "result": {"in the perfect crystal": {"migration_barrier_eV": {"r²SCAN": 1.75, "PBEsol": 1.55, "RPBE": 1.63}}, "along [001]": {"migration_barrier_eV": {"r²SCAN": 2.13, "PBEsol": 1.97, "RPBE": 1.79}}, "along [1-20]": {"migration_barrier_eV": {"r²SCAN": 2.13, "PBEsol": 1.97, "RPBE": 1.79}}, "segregation_energy_eV_negative_if_bound": {"r²SCAN": -1.03, "PBEsol": -1.18, "RPBE": -1.02}, "easiest_top_over_the_lowest_state_in_the_perfect_crystal_eV": {"r²SCAN": 1.1, "PBEsol": 0.8, "RPBE": 0.77}, "easiest_direction_less_the_perfect_crystal_eV": {"r²SCAN": 0.38, "PBEsol": 0.42, "RPBE": 0.16}, "agreement": "The methods agree on the sign. In r²SCAN, PBEsol and RPBE the migration barrier is higher along the boundary. They span 0.26 eV, or 62% of the largest.", "with_the_segregation_energy_counted": {"about": "That difference plus the segregation energy is the change in the activation energy of the flux that this defect carries, while it's dilute and in equilibrium with the perfect crystal. A strongly bound one soon fills its sites, and then gains less. Another defect may carry more.", "easiest_direction_less_the_perfect_crystal_eV": {"r²SCAN": -0.65, "PBEsol": -0.75, "RPBE": -0.86}, "agreement": "The methods agree on the sign. In r²SCAN, PBEsol and RPBE that flux has a lower activation energy along the boundary. They span 0.21 eV, or 24% of the largest."}, "second_code": "On the same structures and the relaxations' k-points, r²SCAN gives the easiest route a migration barrier of 2.11 eV in our DFT code and 2.11 eV in VASP, 0% apart.", "log10_rates": {"about": "The common logarithm of (kT/h) exp(−E/kT), per second, with that migration barrier as E. The prefactor is assumed, and entropies and correlation are left out, so it may be off by a few powers of ten. It's for a defect that is already there.", "at_100_C": {"easiest direction": {"r²SCAN": -15.9, "PBEsol": -13.7, "RPBE": -11.3, "spread": 4.6}, "perfect crystal": {"r²SCAN": -10.7, "PBEsol": -8.0, "RPBE": -9.1, "spread": 2.7}}, "at_400_C": {"easiest direction": {"r²SCAN": -2.8, "PBEsol": -1.6, "RPBE": -0.3, "spread": 2.5}, "perfect crystal": {"r²SCAN": 0.0, "PBEsol": 1.5, "RPBE": 0.9, "spread": 1.5}}}}, "structures": {"of": "Nb in place of Si, with one Si vacancy, at the boundary, relaxed in r²SCAN", "cell_A": [[10.7722, 0.0, 0.0], [5.3861, 12.0437, 0.0], [0.0, 0.0, 25.7388]], "boundary_at_z_A": 12.87, "symbols": "Ni Ni Ni Ni Ni Ni Ni Ni Ni Ni Ni Ni Ni Ni Si Si Si Si Si Si Si Si Si Si Si Si Si Si Si Si Si Si Si Si Si Si Si Si Si Si Si Si Ni Ni Ni Ni Ni Ni Ni Ni Ni Ni Ni Ni Ni Ni Ni Ni Ni Ni Ni Ni Ni Ni Ni Ni Ni Ni Ni Ni Ni Ni Ni Ni Ni Ni Ni Ni Ni Ni Ni Ni Ni Ni Ni Ni Ni Ni Ni Ni Ni Ni Ni Ni Ni Ni Ni Ni Ni Ni Ni Ni Ni Ni Ni Ni Ni Ni Ni Ni Ni Ni Si Si Si Si Si Si Si Si Si Si Si Si Si Si Si Si Si Si Si Si Si Si Si Si Si Si Si Si Si Si Si Si Si Si Si Si Si Si Si Si Si Si Si Si Si Si Si Si Si Si Si Si Si Si Si Si Si Si Si Si Si Si Si Si Si Si Si Si Si Si Si Si Si Si Si Si Si Si Si Si Si Si Si Si Si Si Si Si Si Si Si Si Si Si Si Si Si Si Si Si Si Si Si Si Si Si Si Si Si Si Si Si Si Si Si Si Si Si Si Si Si Si Si Si Si Si Si Si Si Si Si Si Si Si Si Si Si Si Nb", "lowest_form_A": [[2.7, 5.97, 0.09], [7.93, 6.08, 0.41], [4.0, 7.81, 1.36], [-0.06, 3.63, 1.92], [2.58, 9.78, 1.99], [2.78, 9.78, 24.13], [-0.1, 3.77, 24.14], [10.78, 11.99, 0.09], [16.01, 12.1, 0.41], [12.08, 13.83, 1.36], [8.02, 9.65, 1.92], [10.65, 15.8, 1.99], [10.86, 15.8, 24.13], [7.97, 9.79, 24.14], [1.38, 4.05, 0.1], [4.01, 4.06, 0.12], [-1.51, 4.12, 0.16], [4.1, 9.95, 0.28], [1.2, 1.73, 1.26], [6.46, 7.84, 1.29], [1.62, 7.74, 1.3], [3.99, 5.5, 23.76], [6.82, 5.53, 23.78], [1.36, 5.6, 23.8], [-1.44, 5.64, 23.81], [6.92, 7.82, 24.72], [3.88, 7.79, 24.83], [2.76, 2.06, 25.24], [9.46, 10.07, 0.1], [12.09, 10.08, 0.12], [6.57, 10.14, 0.16], [12.18, 15.97, 0.28], [9.27, 7.75, 1.26], [14.54, 13.86, 1.29], [9.7, 13.76, 1.3], [12.07, 11.52, 23.76], [14.9, 11.56, 23.78], [9.44, 11.62, 23.8], [6.64, 11.66, 23.81], [15.0, 13.84, 24.72], [11.96, 13.81, 24.83], [10.84, 8.08, 25.24], [0.0, 7.24, 3.02], [5.46, 7.25, 3.22], [2.65, 4.88, 4.15], [5.41, 10.86, 4.21], [2.68, 8.41, 5.49], [0.06, 2.39, 5.51], [0.01, 6.01, 6.66], [5.39, 5.98, 6.67], [5.39, 9.6, 7.78], [2.72, 3.62, 7.78], [0.04, 1.12, 9.06], [2.7, 7.16, 9.1], [-0.01, 4.74, 10.24], [5.4, 4.79, 10.26], [2.68, 2.29, 11.23], [5.42, 8.35, 11.32], [2.65, 5.97, 12.92], [-2.57, 5.99, 13.17], [1.3, 4.11, 14.19], [5.48, 8.32, 14.81], [2.83, 2.22, 14.89], [5.34, 4.81, 15.9], [-0.08, 4.8, 16.06], [2.69, 7.18, 17.0], [-0.02, 1.17, 17.03], [2.68, 3.65, 18.36], [5.32, 9.66, 18.35], [5.36, 6.06, 19.5], [-0.0, 6.07, 19.54], [-0.03, 2.44, 20.62], [2.68, 8.44, 20.63], [5.37, 10.94, 21.9], [2.68, 4.9, 21.95], [5.38, 7.29, 23.11], [-0.04, 7.33, 23.13], [8.08, 13.26, 3.02], [13.54, 13.27, 3.22], [10.74, 10.9, 4.15], [13.49, 16.89, 4.2], [10.76, 14.43, 5.49], [8.15, 8.41, 5.53], [8.1, 12.02, 6.65], [13.48, 12.0, 6.67], [13.48, 15.62, 7.77], [10.82, 9.65, 7.8], [8.09, 7.13, 9.1], [10.8, 13.17, 9.07], [8.1, 10.76, 10.23], [13.59, 10.81, 10.3], [10.73, 8.29, 11.3], [13.48, 14.31, 11.26], [10.7, 12.1, 12.93], [5.62, 12.01, 13.05], [9.44, 10.22, 14.23], [13.42, 14.48, 14.79], [10.88, 8.24, 14.85], [13.39, 10.88, 15.86], [8.03, 10.82, 16.1], [10.77, 13.2, 17.08], [8.07, 7.18, 17.06], [10.77, 9.65, 18.36], [13.41, 15.67, 18.35], [13.45, 12.06, 19.49], [8.06, 12.1, 19.55], [8.04, 8.47, 20.62], [10.76, 14.47, 20.64], [13.45, 16.97, 21.89], [10.76, 10.92, 21.94], [13.46, 13.31, 23.11], [8.04, 13.35, 23.13], [3.99, 5.64, 2.3], [1.36, 5.45, 2.31], [-1.4, 5.48, 2.36], [6.72, 5.48, 2.43], [4.02, 9.02, 3.6], [1.34, 3.02, 3.65], [4.0, 3.04, 3.69], [-1.32, 3.02, 3.74], [1.32, 6.64, 4.85], [-1.31, 6.62, 4.85], [4.04, 6.61, 4.88], [6.78, 6.61, 4.91], [4.03, 4.23, 5.99], [4.05, 10.21, 6.0], [1.37, 4.24, 6.01], [-1.33, 4.21, 6.02], [6.75, 7.76, 7.28], [1.39, 1.78, 7.27], [4.03, 7.78, 7.28], [1.36, 7.81, 7.31], [-1.34, 5.37, 8.45], [1.35, 5.39, 8.46], [6.74, 5.35, 8.47], [4.06, 5.38, 8.49], [6.75, 8.95, 9.57], [1.36, 2.98, 9.57], [4.04, 8.97, 9.63], [1.38, 9.04, 9.7], [1.38, 6.52, 10.91], [-1.4, 6.5, 10.97], [4.0, 6.48, 10.97], [6.8, 6.45, 10.98], [-1.56, 4.16, 11.88], [1.47, 4.19, 11.94], [4.14, 10.18, 12.12], [3.93, 7.96, 13.1], [1.48, 8.04, 13.01], [6.89, 7.93, 13.05], [1.4, 1.99, 13.13], [-1.16, 4.11, 14.17], [3.72, 4.28, 14.21], [1.41, 6.36, 15.08], [4.02, 6.6, 15.23], [6.8, 6.54, 15.24], [-1.35, 6.52, 15.24], [1.35, 3.02, 16.46], [4.03, 9.08, 16.41], [1.37, 9.04, 16.52], [6.7, 9.02, 16.6], [4.03, 5.43, 17.71], [6.7, 5.43, 17.7], [1.33, 5.44, 17.73], [-1.37, 5.43, 17.76], [1.35, 7.83, 18.84], [1.32, 1.83, 18.85], [4.0, 7.84, 18.83], [6.71, 7.84, 18.86], [-1.37, 4.28, 20.11], [4.01, 10.28, 20.12], [1.34, 4.27, 20.15], [4.02, 4.25, 20.16], [6.7, 6.68, 21.29], [4.03, 6.67, 21.3], [-1.35, 6.72, 21.33], [1.31, 6.7, 21.36], [-1.38, 3.1, 22.4], [4.04, 9.07, 22.42], [1.3, 3.08, 22.5], [4.04, 3.05, 22.51], [12.06, 11.66, 2.29], [9.45, 11.47, 2.31], [6.68, 11.5, 2.36], [14.8, 11.5, 2.43], [12.1, 15.04, 3.6], [9.42, 9.04, 3.66], [12.09, 9.06, 3.7], [6.77, 9.04, 3.75], [9.41, 12.66, 4.83], [6.77, 12.64, 4.84], [12.12, 12.63, 4.88], [14.85, 12.63, 4.9], [12.12, 10.25, 6.0], [12.13, 16.24, 6.0], [9.47, 10.26, 6.02], [6.75, 10.23, 6.02], [14.84, 13.79, 7.27], [9.46, 7.8, 7.31], [12.12, 13.8, 7.27], [9.44, 13.82, 7.28], [6.76, 11.38, 8.44], [9.44, 11.4, 8.44], [14.83, 11.39, 8.48], [12.2, 11.39, 8.52], [14.82, 14.96, 9.58], [9.45, 8.98, 9.59], [12.13, 15.03, 9.65], [9.46, 15.05, 9.61], [9.48, 12.56, 10.89], [6.71, 12.56, 10.94], [12.06, 12.46, 10.91], [14.98, 12.64, 10.99], [6.68, 10.24, 11.9], [9.6, 10.26, 11.97], [10.59, 16.08, 12.35], [12.01, 14.16, 12.96], [9.45, 14.01, 13.02], [9.35, 8.09, 13.15], [12.22, 16.38, 14.11], [6.95, 10.21, 14.23], [11.89, 10.25, 14.07], [9.51, 12.38, 15.15], [12.06, 12.66, 15.26], [14.93, 12.62, 15.11], [6.71, 12.55, 15.23], [9.45, 9.03, 16.46], [12.09, 15.04, 16.53], [9.44, 15.03, 16.6], [14.76, 15.01, 16.54], [12.13, 11.43, 17.69], [14.76, 11.44, 17.62], [9.42, 11.45, 17.77], [6.69, 11.46, 17.76], [9.41, 13.85, 18.88], [9.41, 7.85, 18.86], [12.1, 13.84, 18.88], [14.79, 13.85, 18.85], [6.7, 10.3, 20.11], [12.09, 16.31, 20.13], [9.42, 10.29, 20.14], [12.1, 10.27, 20.15], [14.78, 12.7, 21.29], [12.12, 12.68, 21.3], [6.72, 12.74, 21.34], [9.39, 12.72, 21.37], [6.7, 9.12, 22.41], [12.13, 15.1, 22.42], [9.38, 9.11, 22.5], [12.12, 9.07, 22.5], [2.72, 12.04, 13.09]], "top_of_the_easiest_route_A": [[2.7, 5.97, 0.09], [7.93, 6.08, 0.41], [4.0, 7.81, 1.36], [-0.06, 3.63, 1.92], [2.58, 9.78, 1.99], [2.78, 9.78, 24.13], [-0.1, 3.77, 24.14], [10.78, 11.99, 0.09], [16.01, 12.1, 0.41], [12.08, 13.83, 1.36], [8.02, 9.65, 1.92], [10.65, 15.8, 1.99], [10.86, 15.8, 24.13], [7.97, 9.79, 24.14], [1.38, 4.05, 0.1], [4.01, 4.06, 0.12], [-1.51, 4.12, 0.16], [4.1, 9.95, 0.28], [1.2, 1.73, 1.26], [6.46, 7.84, 1.29], [1.62, 7.74, 1.3], [3.99, 5.5, 23.76], [6.82, 5.53, 23.78], [1.36, 5.6, 23.8], [-1.44, 5.64, 23.81], [6.92, 7.82, 24.72], [3.88, 7.79, 24.83], [2.76, 2.06, 25.24], [9.46, 10.07, 0.1], [12.09, 10.08, 0.12], [6.57, 10.14, 0.16], [12.18, 15.97, 0.28], [9.27, 7.75, 1.26], [14.54, 13.86, 1.29], [9.7, 13.76, 1.3], [12.07, 11.52, 23.76], [14.9, 11.56, 23.78], [9.44, 11.62, 23.8], [6.64, 11.66, 23.81], [15.0, 13.84, 24.72], [11.96, 13.81, 24.83], [10.84, 8.08, 25.24], [-0.0, 7.23, 3.02], [5.45, 7.24, 3.23], [2.65, 4.88, 4.15], [5.4, 10.88, 4.18], [2.66, 8.42, 5.48], [0.05, 2.39, 5.5], [-0.01, 6.0, 6.64], [5.39, 5.98, 6.69], [5.37, 9.63, 7.72], [2.7, 3.62, 7.76], [-0.0, 1.12, 9.04], [2.69, 7.14, 9.04], [0.02, 4.73, 10.24], [5.4, 4.72, 10.28], [2.62, 2.26, 11.25], [5.39, 8.3, 11.17], [2.66, 5.94, 12.93], [-2.4, 5.89, 13.33], [1.37, 4.15, 14.25], [5.47, 8.35, 14.87], [2.82, 2.2, 14.89], [5.38, 4.77, 15.92], [-0.04, 4.76, 16.12], [2.74, 7.14, 17.06], [-0.0, 1.15, 17.04], [2.71, 3.61, 18.38], [5.35, 9.65, 18.38], [5.38, 6.04, 19.52], [0.01, 6.05, 19.57], [-0.02, 2.43, 20.62], [2.69, 8.43, 20.64], [5.38, 10.94, 21.91], [2.68, 4.89, 21.95], [5.38, 7.28, 23.11], [-0.04, 7.33, 23.14], [8.08, 13.26, 3.01], [13.53, 13.27, 3.22], [10.73, 10.9, 4.15], [13.48, 16.89, 4.19], [10.75, 14.44, 5.49], [8.13, 8.41, 5.5], [8.08, 12.03, 6.63], [13.45, 12.02, 6.66], [13.47, 15.64, 7.76], [10.78, 9.64, 7.77], [8.09, 7.15, 9.06], [10.76, 13.19, 9.07], [8.05, 10.83, 10.22], [13.45, 10.78, 10.24], [10.85, 8.3, 11.28], [13.54, 14.31, 11.25], [10.78, 12.15, 13.08], [5.5, 12.18, 13.12], [9.46, 10.1, 14.18], [13.49, 14.45, 14.81], [11.02, 8.23, 14.99], [13.4, 10.87, 15.96], [8.03, 10.78, 16.03], [10.79, 13.17, 17.03], [8.09, 7.18, 17.11], [10.77, 9.64, 18.39], [13.42, 15.66, 18.37], [13.46, 12.06, 19.52], [8.08, 12.07, 19.52], [8.05, 8.46, 20.65], [10.77, 14.45, 20.64], [13.46, 16.95, 21.91], [10.76, 10.92, 21.95], [13.46, 13.31, 23.12], [8.04, 13.35, 23.13], [3.98, 5.64, 2.29], [1.36, 5.45, 2.31], [-1.4, 5.47, 2.36], [6.72, 5.48, 2.42], [4.02, 9.02, 3.59], [1.34, 3.02, 3.65], [4.0, 3.04, 3.69], [-1.33, 3.02, 3.73], [1.32, 6.64, 4.83], [-1.33, 6.62, 4.83], [4.03, 6.61, 4.89], [6.76, 6.61, 4.91], [4.03, 4.24, 6.0], [4.02, 10.24, 5.97], [1.36, 4.24, 6.0], [-1.34, 4.21, 6.0], [6.74, 7.78, 7.27], [1.36, 1.77, 7.27], [4.03, 7.78, 7.26], [1.34, 7.79, 7.27], [-1.34, 5.38, 8.44], [1.34, 5.38, 8.43], [6.73, 5.36, 8.52], [4.07, 5.37, 8.52], [6.69, 9.0, 9.49], [1.35, 2.96, 9.55], [4.02, 8.99, 9.59], [1.39, 9.0, 9.6], [1.46, 6.5, 10.91], [-1.33, 6.48, 10.88], [4.02, 6.51, 11.02], [6.72, 6.37, 11.11], [-1.55, 4.22, 11.85], [1.47, 4.2, 11.97], [2.43, 9.95, 12.36], [4.34, 8.77, 13.04], [1.48, 7.86, 13.08], [1.36, 2.06, 13.16], [-1.04, 4.15, 14.18], [3.76, 4.29, 14.23], [1.52, 6.32, 15.17], [4.07, 6.62, 15.14], [6.84, 6.59, 15.17], [-1.3, 6.52, 15.38], [1.38, 2.98, 16.49], [4.05, 9.06, 16.46], [1.45, 9.03, 16.65], [6.72, 8.99, 16.6], [4.07, 5.4, 17.71], [6.71, 5.42, 17.68], [1.37, 5.41, 17.78], [-1.36, 5.41, 17.79], [1.37, 7.8, 18.88], [1.34, 1.8, 18.85], [4.03, 7.82, 18.85], [6.72, 7.83, 18.89], [-1.36, 4.26, 20.12], [4.02, 10.28, 20.14], [1.35, 4.25, 20.16], [4.03, 4.24, 20.16], [6.71, 6.67, 21.3], [4.04, 6.66, 21.3], [-1.34, 6.71, 21.34], [1.32, 6.69, 21.38], [-1.37, 3.08, 22.41], [4.05, 9.07, 22.43], [1.31, 3.08, 22.51], [4.05, 3.04, 22.51], [12.06, 11.66, 2.29], [9.44, 11.47, 2.31], [6.68, 11.5, 2.36], [14.79, 11.5, 2.41], [12.1, 15.04, 3.6], [9.41, 9.04, 3.65], [12.08, 9.06, 3.68], [6.75, 9.05, 3.73], [9.4, 12.67, 4.83], [6.76, 12.64, 4.83], [12.1, 12.64, 4.87], [14.84, 12.64, 4.9], [12.1, 10.26, 5.99], [12.12, 16.25, 6.0], [9.44, 10.26, 6.0], [6.74, 10.24, 6.0], [14.82, 13.8, 7.25], [9.44, 7.79, 7.28], [12.11, 13.82, 7.28], [9.43, 13.83, 7.28], [6.74, 11.4, 8.43], [9.41, 11.42, 8.44], [14.79, 11.38, 8.46], [12.13, 11.4, 8.48], [14.82, 14.98, 9.54], [9.49, 9.02, 9.58], [12.13, 15.01, 9.63], [9.41, 15.04, 9.63], [9.47, 12.57, 10.9], [6.64, 12.54, 10.92], [12.09, 12.51, 10.93], [14.87, 12.44, 10.96], [6.22, 10.32, 11.88], [9.78, 10.37, 11.96], [10.65, 16.02, 12.39], [12.1, 14.04, 12.98], [9.44, 14.01, 13.0], [14.86, 13.96, 13.05], [9.73, 7.84, 13.3], [12.26, 16.36, 14.15], [6.98, 9.98, 14.11], [11.86, 10.3, 14.23], [9.49, 12.37, 15.15], [12.11, 12.62, 15.2], [14.85, 12.47, 15.15], [6.7, 12.48, 15.22], [9.46, 9.01, 16.48], [12.11, 15.03, 16.53], [9.45, 15.01, 16.58], [14.8, 14.99, 16.6], [12.11, 11.42, 17.74], [14.79, 11.43, 17.68], [9.42, 11.42, 17.72], [6.72, 11.43, 17.73], [9.44, 13.82, 18.86], [9.42, 7.83, 18.9], [12.1, 13.82, 18.87], [14.8, 13.83, 18.86], [6.72, 10.29, 20.12], [12.1, 16.29, 20.13], [9.42, 10.27, 20.16], [12.11, 10.26, 20.17], [14.79, 12.69, 21.3], [12.12, 12.68, 21.32], [6.74, 12.72, 21.32], [9.39, 12.71, 21.36], [6.7, 9.11, 22.42], [12.13, 15.09, 22.43], [9.39, 9.1, 22.51], [12.13, 9.07, 22.51], [8.06, 8.5, 11.68]]}, "run_times": ["search for forms and paths on the learned potential PET-MAD, 2 runs (251 atoms): 43 to 17,261 s each on 16 vCPUs (AMD EPYC, AMD EPYC 9755).", "r²SCAN relaxations of forms, paths and saddles in our DFT code, 20 runs (251 atoms): 13 to 187 s each on one H100.", "force constants on the learned potential PET-MAD, from which DFT's optimiser starts, 14 runs (251 atoms): 154 to 1,039 s each on 8 vCPUs (AMD EPYC, AMD EPYC 9755, Intel Xeon).", "search for forms and paths on the learned potential PET-MAD, 19 runs (95 to 251 atoms): 3 to 1,320 s each on 8 vCPUs (AMD EPYC, AMD EPYC 9755, Intel Xeon).", "r²SCAN single point, with a search for lower electronic states, in our DFT code, 10 runs (95 to 251 atoms): 41 to 110 s each on one H100.", "PBEsol stresses of the perfect crystal, for its lattice, in our DFT code (3 atoms): 6 s on 16 vCPUs (AMD EPYC).", "PBEsol single point, with a search for lower electronic states, in our DFT code, 3 runs (251 atoms): 30 to 33 s each on one H100.", "RPBE stresses of the perfect crystal, for its lattice, in our DFT code (3 atoms): 6 s on 16 vCPUs (AMD EPYC).", "RPBE single point, with a search for lower electronic states, in our DFT code, 3 runs (251 atoms): 34 to 36 s each on one H100.", "r²SCAN single point, with a search for lower electronic states, in our DFT code (252 atoms): 59 s on one H200.", "PBEsol single point, with a search for lower electronic states, in our DFT code (252 atoms): 736 s on 16 vCPUs (AMD EPYC).", "RPBE single point, with a search for lower electronic states, in our DFT code (252 atoms): 974 s on 16 vCPUs (AMD EPYC).", "r²SCAN relaxations of forms, paths and saddles in our DFT code, 4 runs (95 atoms): 285 to 420 s each on 8 vCPUs (AMD EPYC 9755).", "r²SCAN single point, with a search for lower electronic states, in our DFT code, 5 runs (95 to 96 atoms): 488 to 615 s each on 8 vCPUs (AMD EPYC, AMD EPYC 9755).", "r²SCAN single point, with a search for lower electronic states, in our DFT code, in which at least one calculation stopped for want of memory (95 atoms): 866 s on 8 vCPUs (AMD EPYC 9755).", "PBEsol single point, with a search for lower electronic states, in our DFT code, 3 runs (95 to 96 atoms): 209 to 240 s each on 8 vCPUs (AMD EPYC, AMD EPYC 9755).", "RPBE single point, with a search for lower electronic states, in our DFT code, 3 runs (95 to 96 atoms): 197 to 307 s each on 8 vCPUs (AMD EPYC, AMD EPYC 9755)."]}